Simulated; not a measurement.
{"formula": "PbAc3Ga5O14", "space_group": "P321", "property": "refractive index and optical absorption", "method": {"name": "r²SCAN by independent particles, moved to HSE06's gap, without excitons, local fields, phonons or spin–orbit coupling", "program": "dft", "known_error": "In our tests on 54 crystals with direct gaps over 1.2 eV, it missed the refractive index measured below the gap by 3% on average, while Abbe numbers were about a quarter too high, and absorption near the edge was often only half the measured."}, "notes": ["If p, d or f levels of Pb form a band edge, spin–orbit coupling mixes them, which can shrink the spread between polarisations.", "The remaining notes are on the crystal's structure and ground state.", "The gap in r²SCAN is typically 20 to 30% too narrow, by our tests."], "caution": "Some of these results are doubtful; see the notes after them.", "structure": {"cell": {"a": 8.468, "c": 5.27}, "sites": [["Pb", "1a", 0, 0, 0], ["Ga", "2d", "1/3", "2/3", 0.4742], ["Ga", "3f", 0.7513, 0, 0.5], ["Ac", "3e", 0.4309, 0, 0], ["O", "2d", "1/3", "2/3", 0.8173], ["O", "6g", 0.0922, 0.2341, 0.7528], ["O", "6g", 0.1531, 0.6938, 0.3146]], "relaxed_in": "r²SCAN", "starting_structure": "a guess, made by putting other elements into another crystal's structure, and relaxing or resizing it with learned potentials"}, "values": {"refractive_index_at_long_wavelengths": 1.91, "electronic_permittivity": 3.65, "refractive_index_at_589_nm": 1.95, "refractive_index_at_589_nm_by_polarisation": {"across c": 1.94, "along c": 1.96}, "birefringence_at_long_wavelengths": 0.023, "birefringence_at_589_nm": 0.023, "abbe_number": 33, "onset_of_direct_absorption_at_1_per_μm_eV": 4.12, "onset_above_band_gap_eV": 0.07, "onset_of_direct_absorption_at_10_per_μm_eV": 4.6, "direct_absorption_at_589_nm_per_μm": 0, "efficiency_of_an_ideal_solar_cell_0.5_μm_thick_by_direct_absorption_percent": 0.0}, "ground_state": {"method": "r²SCAN", "program": "dft", "energy_above_hull_meV_per_atom": 0, "magnetic_order": "none"}, "notes_on_the_results": {"notes": ["Every transition is moved up by 0.97 eV, which makes the least direct gap 4.10 eV, as in HSE06. The band gap in HSE06 is 4.06 eV, and without phonons nothing is absorbed between the two.", "The transition across r²SCAN's least direct gap, at Γ, is allowed: its Kane energy 2|p|²/m is 1.78 eV, as a mean over polarisations (2.7 across c and 0.00 along c). That is summed over the 2 transitions within about 0.03 eV of the lowest. Another strong transition lies only 0.10 eV higher, and isn't counted.", "Some polarisation reaches 1 per μm at 4.11 eV, and at 4.23 eV all of them do, a spread of 0.12 eV. By axis, it is first reached at 4.11 eV across c and 4.23 eV along c.", "Up to 11 eV, the mean ε₂, smoothed by 0.1 eV, has peaks of 1.5 at 4.8 eV, 3.7 at 8.3 eV and 4.5 at 10.2 eV.", "Spin–orbit coupling, which is left out, narrows the least direct gap by 0.06 eV, and may move the onsets by as much.", "The onsets share the error of HSE06's gap. In our tests on crystals other than halides to which it gave 4 to 6 eV, HSE06 missed 14 measured band gaps by 0.4 eV on average, nearly always too narrow, and 28 edges of absorption by as much, either way."]}, "run_times": {"this_property": ["HSE06 single point with band energies (23 atoms, 18 k-points, bands at 3 k-points): 31 s on 32 vCPUs (Intel Xeon).", "r²SCAN single point with independent-particle optics, 2 runs (23 atoms, 72 k-points): 84 s (1 k-point for the optics, 73 empty bands) and 25 min (106 empty bands, k·p interpolation between the k-points) on 4 vCPUs (Intel Xeon).", "Together these used 2.0 vCPU-hours."]}}